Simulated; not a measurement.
{"formula": "Ca4Mg3Au", "space_group": "P4/mmm", "property": "optical response and colour of a metal", "method": {"name": "r²SCAN", "program": "dft", "known_error": "In our tests on 21 metals, its reflectance near 633 nm missed the measured one by 4 percentage points in the median, but by 19 to 28 in copper, TiN and AuAl₂, and in an earlier test by 38 in VN."}, "notes": ["The spectrum is that of independent particles, without local fields or spin–orbit coupling. The free electrons' damping isn't calculated, but taken as 0.1 eV. The transitions between bands are smeared by 0.1 eV, and their lifetimes, which would smooth peaks and dips, are left out.", "A reflectance is a flat surface's at normal incidence, and the colour is that of its mirror reflection in daylight. They and ε are means over polarisations. The film is free-standing and has that mean ε, and the sunlight is AM1.5G. The sphere is far smaller than the wavelength, and a value for a range is a mean over photon energy. The dip is the lowest clear local minimum from 390 to 750 nm, and its place is only rough.", "The lowest plasmon is taken as the first energy at which ε₁ rises through zero with an ε₂ under 2, or under 5 if that zero is sharp. The strongest peak of energy loss can lie far higher. Over 8 eV ε₁ often grazes zero, so the plasmon can be many eV wide, and another zero could have counted. Its energy hasn't been tested against measurement."], "values": {"unscreened_plasma_energy_of_free_electrons_eV": 5.15, "least_unscreened_plasma_energy_over_polarisations_eV": 5.05, "polarisation_of_plasmon_and_onset": "none, as they are those of the mean ε", "lowest_plasmon_eV": 9.84, "interband_onset_eV": null, "reflectance_percent": {"450 nm": 56, "550 nm": 53, "633 nm": 62, "650 nm": 63}, "permittivity_at_633_nm": {"ε1": -6.6, "ε2": 7.4}, "dip_in_reflectance": {"wavelength_nm": 540, "reflectance_percent": 53}, "interband_ε2": {"0.5 eV": 43, "0.75 eV": 11, "1 eV": 5.9, "1.25 eV": 8.7, "1.5 eV": 8.2, "2 eV": 6.9, "3 eV": 5.4, "5 eV": 2.6}, "plasmonic_quality_−ε1/ε2_at_633_nm": 0.9, "colour_CIELAB": {"L*": 79, "a*": 5, "b*": -1, "C*": 5}, "sunlight_absorbed_by_an_opaque_piece_percent": 29, "daylight_through_a_10_nm_film_percent": 46, "width_of_hyperbolic_range_eV": 0.0, "absorption_of_a_small_sphere_in_water_um2_per_um3": {"400 to 700 nm": 36, "700 to 1350 nm": 6.4}, "mean_interband_ε2_from_800_to_2500_nm": 12}, "structure": {"cell": {"a": 3.74, "c": 16.612}, "sites": [["Ca", "2g", 0, 0, 0.1316], ["Ca", "2g", 0, 0, 0.3979], ["Mg", "1c", 0.5, 0.5, 0], ["Mg", "2h", 0.5, 0.5, 0.2624], ["Au", "1d", 0.5, 0.5, 0.5]], "relaxed_in": "r²SCAN", "starting_structure": "a calculated one from the Alexandria database"}, "ground_state": {"method": "r²SCAN", "program": "dft", "energy_above_hull_meV_per_atom": 67, "magnetic_order": "none"}, "notes_on_the_results": {"notes": ["The free electrons' plasma energy is 5.15 eV (5.2 across c and 5.0 along c). With the transitions between bands, the lowest plasmon lies at 9.84 eV, where the mean ε₁ rises through zero and ε₂, with the free electrons' part, is 0.30.", "Up to 8 eV, the mean ε₂ of the transitions between bands has a local peak of 9.4 at 1.4 eV. It is already over 1 at 0.3 eV, the lowest energy that is looked at, so no onset is given. A clear window, in which it stays under 1 just above the plasmon, is looked for only where the plasmon lies under 5 eV.", "Between 0.5 and 5 eV, a small sphere of it in water absorbs with its most prominent peak at 3.64 eV, where its cross-section for each volume is 122 μm² per μm³ and ε is −3.0 + 2.7i for the polarisation that absorbs most. The sphere's plasmon needs ε₁ near −3.5 and a small ε₂."]}, "run_times": {"this_property": ["r²SCAN single point with independent-particle optics (8 atoms, 256 k-points, 128-point k-mesh for the optics, 131 bands, k·p interpolation between the k-points): 70 s on 4 vCPUs (AMD EPYC)."]}}